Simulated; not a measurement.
{"formula": "Sc3FeCo2", "space_group": "P4/mmm", "property": "plasma frequency and Fermi velocity", "method": {"name": "r²SCAN", "program": "The DFT code and BoltzTraP2 26.3.1", "known_error": "In our tests on 28 metals, its plasma frequencies missed the measured ones by 13% in the median and were mostly too high, most of all in the magnets Fe and FeSn, at 1.7 and 2.6 times the measured."}, "notes": ["BoltzTraP2 interpolated the bands from 216 irreducible k-points. The sums over the Fermi surface are at 300 K, without spin–orbit coupling. The plasma frequency is Drude's, unscreened. All electrons are taken to have one mean free path λ, which isn't calculated. Correlations that make electrons heavier are left out.", "These are the figures of the magnetic order that is given, and can change much with that order.", "The remaining notes are on the crystal's structure and ground state.", "r²SCAN puts the magnetic metals Cr, Fe and Co too low in energy beside many of their compounds, so one that has been made can seem unstable, most of all where that element is among its competing phases.", "r²SCAN can give a metal moments that are too large, or that the real one lacks, and can choose the wrong order."], "structure": {"cell": {"a": 3.134, "c": 9.849}, "sites": [["Sc", "1a", 0, 0, 0], ["Sc", "2g", 0, 0, 0.3175], ["Fe", "1d", 0.5, 0.5, 0.5], ["Co", "2h", 0.5, 0.5, 0.1615]], "relaxed_in": "r²SCAN", "starting_structure": "a calculated one from the Alexandria database"}, "values": {"plasma_frequency_eV": 4.63, "rms_fermi_velocity_1e5_m_per_s": 4.76, "resistivity_times_mean_free_path_1e-16_ohm_m2": 12.6, "lowest_plasma_frequency_eV": 4.24, "highest_plasma_frequency_eV": 4.82, "resistivity_times_mean_free_path_along_best_axis_1e-16_ohm_m2": 11.0, "resistivity_times_mean_free_path_along_worst_axis_1e-16_ohm_m2": 17.8, "spin_polarisation_of_current_percent": 63}, "ground_state": {"method": "r²SCAN", "program": "dft", "energy_above_hull_meV_per_atom": 82, "magnetic_order": "ferromagnetic"}, "notes_on_the_results": {"notes": ["The plasma frequency is 4.82 eV in the ab plane and 4.24 along c, with a root mean square of 4.63.", "The resistivity times λ is 11.0 × 10⁻¹⁶ Ω m² in the ab plane and 17.8 along c, with a harmonic mean of 12.6.", "The mean plasma frequency is 4.18 eV for the majority spin and 2.00 eV for the minority spin, which add in squares. In these sums the two spins have 0.24 and 0.34 states per eV and atom, with root-mean-square velocities of 6.67 and 2.69 × 10⁵ m/s. With one relaxation time, the current's spin polarisation is 63%, in favour of the majority spin."]}, "run_times": {"this_property": ["r²SCAN single point with band energies, 3 runs (6 atoms, 1,024 k-points, spin-polarised): from 12 s (bands at 84 k-points) to 20 s (bands at 320 k-points) on 16 vCPUs (AMD EPYC), summing to 46 s.", "BoltzTraP2, band interpolation and Boltzmann transport, 2 runs (6 atoms, 12 bands): 14 s (216 irreducible k-points) and 15 s (84 irreducible k-points) on 4 vCPUs (AMD EPYC).", "Together these used 14 vCPU-minutes."]}}